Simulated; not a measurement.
{"formula": "CdIn4As4S", "space_group": "R3m", "property": "point defect", "of": {"defect": "In vacancy", "site": ["In", "3a", 0, 0, 0.3983]}, "method": {"name": "HSE06 supercell at one k-point, with the atoms held where r²SCAN+rVV10 left them after a search in PBEsol, and corrected for its size", "program": "VASP 6.6.1, with our DFT code for the band gap and the permittivities, and pydefect 0.10.1 for the correction", "known_error": "This sort of defect wasn't checked systematically, but donors' levels deeper than 0.1 eV were 0.3 eV from measured ones on average, and anion vacancies' 0.5 eV; it binds localised holes less deeply than our study in r²SCAN, by up to 2 eV in the widest gaps."}, "notes": ["At a charge of −1 or above, the vacancy's holes can bond the anions around it in many ways. So further starting structures brought those anions together, or moved one towards the empty site. The most promising new structures, if any, were also relaxed in r²SCAN+rVV10, and count where it finds them clearly lower. A still lower one isn't ruled out."], "caution": "Some of these results are doubtful; see the notes after them.", "values": {"host_band_gap_eV": 0.47, "stable_charges": null, "transition_levels": [{"charges": "0/-1", "above_valence_band_eV": null, "below_conduction_band_eV": null}, {"charges": "-1/-2", "above_valence_band_eV": null, "below_conduction_band_eV": null}]}, "structure": {"cell": {"a": 4.275, "c": 52.262}, "sites": [["Cd", "3a", 0, 0, 0], ["In", "3a", 0, 0, 0.1996], ["In", "3a", 0, 0, 0.3983], ["In", "3a", 0, 0, 0.6003], ["In", "3a", 0, 0, 0.7988], ["As", "3a", 0, 0, 0.1489], ["As", "3a", 0, 0, 0.5496], ["As", "3a", 0, 0, 0.7481], ["As", "3a", 0, 0, 0.9504], ["S", "3a", 0, 0, 0.3504]], "relaxed_in": "r²SCAN+rVV10", "starting_structure": "a calculated one from the Materials Project"}, "ground_state": {"method": "r²SCAN+rVV10", "program": "our DFT code", "energy_above_hull_meV_per_atom": 13, "magnetic_order": "none"}, "notes_on_the_results": {"notes": ["Charges from +1 to −3 were calculated, in a supercell of 70 atoms whose images lie 11.3 Å apart. There, at one mean-value k-point, away from Γ, VASP relaxed 23 defect structures with PBEsol, and then, with r²SCAN+rVV10, the best at each charge that the defect held. A relaxation stops, often at its first step in the second functional, once it is predicted to gain under 4 meV more in the first or 8 meV in the second, and that gain is counted. One that runs out of steps may have up to 50 meV left. The size correction (after Kumagai and Oba) uses a static permittivity of 12.6 to 12.9 by axis, from our DFT code's perturbation theory with r²SCAN. That functional gives this crystal a direct gap of only 0.19 eV, so the permittivity is a rough one, from a coarse k-mesh that avoids the points of high symmetry. Of three sites it is on the one that is lowest at a charge of −3, by 0.56 and 1.13 eV in PBEsol. Its other charges were started only there, and on another site its levels may differ. Of the four sites that In has, only three were calculated.", "VASP then ran HSE06 on three of the defect's structures and on the perfect cell, with the atoms held. Those are the states that were stable in r²SCAN or might become so, and the hybrid hasn't tested any other charge. The valence-band top is the perfect cell's highest level, moved by r²SCAN's step from its k-point to the true top, and the gap of 0.5 eV is HSE06's by our DFT code.", "As the Fermi level rises through the gap, the defect's charge seems to go from 0 to −1, then −2. (0/−1) isn't settled: at a charge of 0, a further hole may well be held like the one before it, but this method can't show by how much. (−1/−2) isn't settled: at a charge of −1, a further hole may well be held like the one before it, but this method can't show by how much. It isn't known whether the defect can turn positive.", "Counting from the valence-band top, the study from r²SCAN+rVV10's energies, in the same gap, has (0/−1) not settled; (−1/−2) not settled. That study's energy at a charge of −2 isn't plain r²SCAN's, whose self-interaction tends to spread a carrier. The trapped hole's energy is taken from its orbital, as calculated in the same structure without that carrier. Not all of that study's levels are settled.", "At a charge of −2, with one unpaired electron and 41% of the atoms' spin on one As, its nearest S (at first 2.51 Å away) moves about 0.15 Å inwards, and its 3 nearest As (at first 2.61 Å away) move by 0.2 to 0.4 Å inwards.", "With self-interaction taken out, the study in r²SCAN traps a hole 0.67 eV from the valence-band top, at a charge of −2. Methods can differ by half an eV or more on such a carrier, even on one structure.", "The remaining notes are on the crystal's structure and ground state.", "In r²SCAN+rVV10, a gap as narrow as this crystal's is often half the real one, or less."]}, "run_times": {"this_property": ["Our DFT code, r²SCAN single point, 2 runs (10 atoms): 8 s (49 k-points) and 16 s (169 k-points) on 4 vCPUs (AMD EPYC).", "Our DFT code, r²SCAN single point with band energies, 4 runs (10 atoms, 100 k-points): from 12 s (bands at 8 k-points) to 32 s (bands at 55 k-points) on 4 vCPUs, summing to 70 s.", "Our DFT code, HSE06 single point (10 atoms, 64 k-points): 59 s on 16 vCPUs (AMD EPYC).", "Our DFT code, HSE06 single point with band energies (10 atoms, 64 k-points, bands at 3 k-points): 1.8 min on 16 vCPUs (AMD EPYC).", "Our DFT code, r²SCAN DFPT permittivity and Born charges with their ground state (10 atoms, 25 k-points): 3.0 min on 4 vCPUs (AMD EPYC 9R45).", "Our DFT code, r²SCAN DFPT Γ-point phonons with their ground state (10 atoms, 25 k-points): 42 min on 4 vCPUs (Intel Xeon 6975P-C).", "pydefect, finite-size charge corrections, 34 runs: 2 to 5 s each on 4 vCPUs (AMD EPYC), summing to 87 s.", "Its runs, timed or not, include those on the perfect crystal, and the semilocal search for the defect's structures."]}}